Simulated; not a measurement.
{"formula": "AgMg2Nb2O8", "space_group": "P-1", "property": "effective masses", "method": {"name": "r²SCAN without spin–orbit coupling or phonons, as the bare bands' conductivity masses, averaged over each edge's carriers at 300 K", "program": "The DFT code and BoltzTraP2 26.3.1"}, "notes": ["A carrier's mass is the harmonic mean over directions.", "The distance to the next band is the least at one k-point, among the states within 0.1 eV of the edge.", "The moments are held in their order, which a real crystal may have lost at 300 K. Another order, even of nearly the same energy, can halve or double a heavy mass.", "Values are capped at 50 mₑ. A heavier mass is only rough, and the interpolation's noise can make it far too light.", "The remaining notes are on the crystal's structure and ground state.", "r²SCAN can choose the wrong magnetic order, or give one to a crystal that really has none."], "caution": "Some of these results are doubtful; see the notes after them.", "structure": {"cell": {"a": 5.154, "b": 6.081, "c": 10.176, "alpha": 103.83, "beta": 91.02, "gamma": 90.75}, "sites": [["Ag", "2i", 0.249, 0.3392, 0.5014], ["Mg", "2i", 0.2481, 0.5891, 0.9565], ["Mg", "2i", 0.2542, 0.1295, 0.0398], ["Nb", "2i", 0.2345, 0.9722, 0.7426], ["Nb", "2i", 0.2641, 0.6952, 0.2543], ["O", "2i", 0.05, 0.9057, 0.1209], ["O", "2i", 0.0635, 0.2125, 0.6588], ["O", "2i", 0.0779, 0.7327, 0.6286], ["O", "2i", 0.1205, 0.444, 0.1133], ["O", "2i", 0.3782, 0.8485, 0.8866], ["O", "2i", 0.4158, 0.5403, 0.3708], ["O", "2i", 0.4439, -0.0116, 0.3406], ["O", "2i", 0.4537, 0.3053, 0.8837]], "relaxed_in": "r²SCAN", "starting_structure": "a calculated one from the Materials Project"}, "values": {"electron_mass_mₑ": 24, "electron_masses_by_direction_mₑ": {"at 3° from [01−1]": 11, "at 22° from the normal to the bc plane": 38, "at 27° from [1−1−1]": "over 50"}, "electron_density_of_states_mass_mₑ": 14, "effective_density_of_conduction_states_at_300_K_per_cm3": 1.3e+21, "distance_to_the_next_conduction_band_of_its_spin_eV": 0.04, "hole_mass_mₑ": 6.9, "hole_masses_by_direction_mₑ": {"at 8° from the normal to the bc plane": 3.3, "at 5° from the normal to the ab plane": 11, "at 10° from b": 25}, "hole_density_of_states_mass_mₑ": 7.4, "effective_density_of_valence_states_at_300_K_per_cm3": 5e+20, "distance_to_the_next_valence_band_of_its_spin_eV": 0.08}, "ground_state": {"method": "r²SCAN", "program": "dft", "energy_above_hull_meV_per_atom": 69, "magnetic_order": "antiferromagnetic"}, "notes_on_the_results": {"notes": ["Electrons: 11.0 mₑ at 3° from [01−1], 37.8 at 22° from the normal to the bc plane and 130 at 27° from [1−1−1], with a harmonic mean of 23.9. Their density-of-states mass, with all bands and valleys, is 13.8 mₑ. At the edge's own wavevector, the next band of its spin lies 0.15 eV higher. Among the states within 0.1 eV of the edge, that vertical distance falls to about 0.04 eV.", "The gap of these bands, 0.77 eV, is well under HSE06's, 2.09, so their edges may be other states than the real ones, or have other shapes.", "The magnetic cell is twice as large as the crystal's primitive cell. That folds the bands, so the next band can be the same one, brought from another wavevector.", "The remaining notes are on the crystal's structure and ground state.", "Without a U, the gap in r²SCAN of a compound with moments on an open d shell can be several times too narrow."], "on_the_method": {"known_error": "We have no test on magnets or on bands as narrow as its electrons' and holes', whose masses depend strongly on the functional, and whose real carriers often hop as small polarons."}}, "run_times": {"this_property": ["r²SCAN single point with band energies, 9 runs (52 atoms, 60 k-points, spin-polarised): from 37 s (bands at 2 k-points) to 3.7 min (bands at 160 k-points) on 16 vCPUs (AMD EPYC), summing to 22 min.", "BoltzTraP2, band interpolation and Boltzmann transport (52 atoms, 12 bands, 368 irreducible k-points): 4 s on 4 vCPUs (AMD EPYC).", "Together these used 6.0 vCPU-hours."]}}